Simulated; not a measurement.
{"formula": "LaZn", "space_group": "Pmma", "property": "optical response and colour of a metal", "method": {"name": "r²SCAN", "program": "dft", "known_error": "In our tests on 21 metals, its reflectance near 633 nm missed the measured one by 4 percentage points in the median, but by 19 to 28 in copper, TiN and AuAl₂, and in an earlier test by 38 in VN."}, "notes": ["The spectrum is that of independent particles, without local fields or spin–orbit coupling. The free electrons' damping isn't calculated, but taken as 0.1 eV. The transitions between bands are smeared by 0.1 eV, and their lifetimes, which would smooth peaks and dips, are left out.", "A reflectance is a flat surface's at normal incidence, and the colour is that of its mirror reflection in daylight. They and ε are means over polarisations. The film is free-standing and has that mean ε, and the sunlight is AM1.5G. The sphere is far smaller than the wavelength, and a value for a range is a mean over photon energy. The dip is the lowest clear local minimum from 390 to 750 nm, and its place is only rough.", "r²SCAN misplaces the f levels of La, so the transitions from or to them are unreliable.", "The lowest plasmon is taken as the first energy at which ε₁ rises through zero with an ε₂ under 2, or under 5 if that zero is sharp. The strongest peak of energy loss can lie far higher. Over 8 eV ε₁ often grazes zero, so the plasmon can be many eV wide, and another zero could have counted. Its energy hasn't been tested against measurement."], "structure": {"cell": {"a": 5.202, "b": 3.732, "c": 5.363}, "sites": [["La", "2e", 0.25, 0, 0.2194], ["Zn", "2f", 0.25, 0.5, 0.7003]], "relaxed_in": "r²SCAN", "starting_structure": "a calculated one from the Open Quantum Materials Database"}, "values": {"unscreened_plasma_energy_of_free_electrons_eV": 4.11, "least_unscreened_plasma_energy_over_polarisations_eV": 3.73, "polarisation_of_plasmon_and_onset": "along c", "lowest_plasmon_eV": 11.82, "interband_onset_eV": null, "reflectance_percent": {"450 nm": 65, "550 nm": 60, "633 nm": 61, "650 nm": 62}, "permittivity_at_633_nm": {"ε1": -6.9, "ε2": 21}, "dip_in_reflectance": {"wavelength_nm": 570, "reflectance_percent": 59}, "interband_ε2": {"0.5 eV": 48, "0.75 eV": 34, "1 eV": 34, "1.25 eV": 35, "1.5 eV": 30, "2 eV": 20, "3 eV": 8.1, "5 eV": 6.9}, "plasmonic_quality_−ε1/ε2_at_633_nm": 0.33, "colour_CIELAB": {"L*": 82, "a*": 0, "b*": -3, "C*": 3}, "sunlight_absorbed_by_an_opaque_piece_percent": 37, "daylight_through_a_10_nm_film_percent": 22, "width_of_hyperbolic_range_eV": 0.0, "absorption_of_a_small_sphere_in_water_um2_per_um3": {"400 to 700 nm": 18, "700 to 1350 nm": 4.7}, "mean_interband_ε2_from_800_to_2500_nm": 35}, "ground_state": {"method": "r²SCAN", "program": "dft", "energy_above_hull_meV_per_atom": 0, "magnetic_order": "none"}, "notes_on_the_results": {"notes": ["The free electrons' plasma energy is 4.11 eV (4.2 along a, 3.7 along b and 4.3 along c). The plasmon is given for light polarised along c, where the crystal conducts best. With the transitions between bands, the lowest plasmon lies at 11.82 eV, where that polarisation's ε₁ rises through zero and ε₂, with the free electrons' part, is 0.30.", "Up to 8 eV, the mean ε₂ of the transitions between bands has a local peak of 7.4 at 5.1 eV. For light polarised along c, the ε₂ of the transitions between bands is already over 1 at 0.3 eV, the lowest energy that is looked at, so no onset is given. A clear window, in which it stays under 1 just above the plasmon, is looked for only where the plasmon lies under 5 eV.", "At 633 nm, depending on the polarisation, it reflects 62% along a, 63% along b and 59% along c, a contrast of 5 points by the unrounded values.", "The absorption of a small sphere of it in water has no strong, clear peak between 0.5 and 5 eV, but rises to 67 μm² per μm³ by 5 eV. The sphere's plasmon needs ε₁ near −3.5 and a small ε₂.", "From 1.01 eV to 1.29 eV, ε₁ is negative for one polarisation and positive for another. But to count as hyperbolic it has to be larger in size than ε₂ in both, and no such range is 0.05 eV wide. Within that stretch it comes nearest at 1.16 eV, where ε is 0.82 + 35i along a, 0.98 + 38i along b and −3.7 + 32i along c."]}, "run_times": {"this_property": ["r²SCAN single point with independent-particle optics (4 atoms, 560 k-points, 280-point k-mesh for the optics, 78 bands, k·p interpolation between the k-points): 44 s on 4 vCPUs (Intel Xeon)."]}}